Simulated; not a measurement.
{"formula": "Cs3Be2F8", "space_group": "R-3m", "property": "relaxed structure and formation energy", "method": {"name": "r²SCAN", "program": "dft", "known_error": "On oxides and halides in our tests, it missed measured formation enthalpies by 0.07 eV per atom and volumes by 1% on average. Its competing phases and elements may have used any of our builds. Put on one zero, their energies agreed within 0.13 meV per atom in nine of ten, but about one magnetic run in fifty ended in another state."}, "notes": ["A learned potential took the relaxation's first steps, and DFT finished it. No distortion of lower symmetry was looked for, except any that an order of spins or orbitals brings, so the crystal may be unstable against one.", "The hull is built from a list of measured and predicted phases of these elements, in the same method. Most of those were relaxed by a learned potential and then loosely by DFT, which in a few left the potential's cell as it was.", "The states at the Fermi level are averaged over about 0.1 eV.", "A label such as Cs1 counts that element's sites, in the structure's order.", "The formation energy is relative to bcc Cs, hcp Be and F₂ molecules.", "Our list of phases has no other structure of this formula, so none was compared.", "r²SCAN can give a metal moments that are too large, or that the real one lacks, and can choose the wrong order."], "caution": "Some of these results are doubtful; see the notes after them.", "structure": {"cell": {"a": 6.039, "c": 22.536}, "sites": [["Cs", "3a", 0, 0, 0], ["Cs", "6c", 0, 0, 0.2085], ["Be", "6c", 0, 0, 0.4122], ["F", "6c", 0, 0, 0.3435], ["F", "18h", 0.1406, 0.8594, 0.5663]], "relaxed_in": "r²SCAN", "before_relaxation": {"source": "a calculated one from the Alexandria database", "space_group": "R-3m", "cell": {"a": 6.157, "c": 23.009}, "sites": [["Cs", "3a", 0, 0, 0], ["Cs", "6c", 0, 0, 0.2091], ["Be", "6c", 0, 0, 0.411], ["F", "6c", 0, 0, 0.3429], ["F", "18h", 0.1395, 0.8605, 0.5679]]}}, "values": {"formation_energy_eV_per_atom": -3.041, "energy_above_hull_meV_per_atom": 48, "cohesive_energy_eV_per_atom": 4.32, "band_gap_eV": 0.0, "states_at_fermi_level_per_eV_per_atom": 0.97, "unenhanced_sommerfeld_coefficient_mJ_per_K2_per_mol_of_atoms": 2.29, "density_g_per_cm3": 3.98, "volume_Å3_per_atom": 18.25, "magnetic_order": "ferromagnetic", "kind_of_order_is_decided_in_this_method": false, "net_moment_μB_per_formula_unit": 1.0, "dimensions_of_bonding": 3, "is_polar": false, "nearest_neighbours_Å": {"Be–F": 1.55, "Cs–F": 3.03}, "neighbours": {"Cs1": "12 F (6 at 3.03 and 6 at 3.49 Å)", "Cs2": "10 F (1 at 3.04, 6 at 3.08 and 3 at 3.16 Å)", "Be": "4 F at 1.55 Å [BeF₄ tetrahedron]", "F1": "1 Be at 1.55 Å and 4 Cs (1 at 3.04 and 3 at 3.49 Å)", "F2": "1 Be at 1.55 Å and 4 Cs (1 at 3.03, 2 at 3.08 and 1 at 3.16 Å)"}, "shortest_distances_of_other_pairs_Å": {"Cs–Be": 3.64, "Be–Be": 3.96, "Cs–Cs": 3.96}, "lowest_mixture_of_other_formulas": [{"formula": "Cs2BeF4", "space_group": "Pnma", "share_of_atoms": 0.538, "formation_energy_eV_per_atom": -3.312, "structure_is_from": "the Materials Project"}, {"formula": "CsBeF3", "space_group": "Pnma", "share_of_atoms": 0.385, "formation_energy_eV_per_atom": -3.383, "structure_is_from": "the Materials Project"}, {"formula": "F2", "space_group": "C2/c", "share_of_atoms": 0.077, "formation_energy_eV_per_atom": -0.048, "structure_is_from": "the Materials Project"}], "energy_above_that_mixture_meV_per_atom": 48}, "notes_on_the_results": {"notes": ["The relaxed crystal is itself among the listed phases, one from Alexandria.", "The magnetic order is undecided, since the lowest states are too close to rank with confidence.", "The crystal's carriers and moments are those of holes in its anions' p bands. A functional without exact exchange spreads such holes too far, and so can a hybrid on the same symmetric structure. A real crystal would probably trap them, on single anions or in bonds between two, and not be a magnetic metal."]}, "run_times": {"relaxation_and_ground_state": ["The learned potential PET-MAD, first guess at the structure, which DFT may not use (13 atoms): 13 s on 4 vCPUs (AMD EPYC).", "r²SCAN single point, 6 runs (13 atoms): from 8 s (108 k-points, light settings) to 26 s (108 k-points, spin-polarised, light settings) on 4 vCPUs (Intel Xeon), summing to 92 s.", "r²SCAN single point, 9 runs (spin-polarised): from 6 s (26 atoms, 54 k-points, light settings) to 72 s (26 atoms, 256 k-points) on 16 vCPUs, summing to 2.6 min.", "r²SCAN relaxation (13 atoms, 196 k-points, spin-polarised, 6 steps): 9 s on 16 vCPUs (AMD EPYC).", "r²SCAN single point with band energies, 2 runs (13 atoms, 8×8×8 k-mesh, spin-polarised): 8 s (bands at 39 k-points) and 24 s (bands at 151 k-points) on 16 vCPUs.", "Together these used 60 vCPU-minutes."]}}